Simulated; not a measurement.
{"formula": "KMgPO4·H2O", "space_group": "Pmn2_1", "property": "surface energy and band edges", "of": {"face": "(1 1 0)", "termination": "H, with O at 0.58 Å and O at 1.11 Å beneath it as cut"}, "method": {"name": "r²SCAN on a slab, with HSE06 for the band edges that are marked so", "program": "dft", "known_error": "In our tests on ten faces, ionisation energies were on average 0.4 eV off in HSE06 and 0.8 in r²SCAN, and up to 1.1 and 1.7 too low (MgO), and seven faces' affinities 0.3 and 0.4 eV off on average, and up to 0.9 and 1.2; the surface energy is untested."}, "notes": ["The band edges are the crystal's own, and leave out the face's states in the gap.", "The cut isn't flat, but goes round some atoms.", "The slab is bare and stoichiometric. A learned potential (PET-OMat) chose its cut and starting positions, from which r²SCAN relaxed it, with its middle held. A reconstruction may have been missed.", "The remaining notes are on the crystal's structure and ground state.", "The gap in r²SCAN is typically 20 to 30% too narrow, by our tests."], "caution": "Some of these results are doubtful; see the notes after them.", "structure": {"cell": {"a": 5.575, "b": 8.227, "c": 4.753}, "sites": [["K", "2a", 0, 0.0414, 0], ["Mg", "2a", 0, 0.4831, 0.1261], ["H", "4b", 0.1394, 0.3017, 0.5499], ["P", "2a", 0, 0.7105, 0.5575], ["O", "2a", 0, 0.2887, 0.4278], ["O", "2a", 0, 0.6798, 0.8748], ["O", "2a", 0, 0.8915, 0.4952], ["O", "4b", 0.2204, 0.6239, 0.4174]], "relaxed_in": "r²SCAN", "starting_structure": "a measured one from the Crystallography Open Database", "slab": {"atoms": 100, "thickness_A": 23.1, "surface_cell": {"a": 4.75, "b": 9.94, "gamma": 90.0}}}, "values": {"surface_energy_J_per_m2": 0.52, "ionisation_energy_eV": 6.23, "electron_affinity_eV": 0.39, "ionisation_energy_hse06_eV": 7.08, "electron_affinity_hse06_eV": 0.12, "gap_at_face_eV": 4.99, "filled_surface_states_above_valence_top_eV": 0.52, "empty_surface_states_below_conduction_bottom_eV": 0.34, "tensile_surface_stress_averaged_over_directions_N_per_m": -0.2, "outer_atoms_move_out_from_slab_middle_A": {"H": -0.29}}, "ground_state": {"method": "r²SCAN", "program": "dft", "energy_above_hull_meV_per_atom": 0, "magnetic_order": "none"}, "notes_on_the_results": {"notes": ["The lowest of the face's empty states lies only 0.73 eV under the vacuum level, and so may reach well outside the face.", "The cut breaks 8.5 K–O (2.84 to 2.88 Å) and 4.2 Mg–O (2.05 Å) bonds per nm², besides 8.5 K–O (3.19 to 3.40 Å) contacts and 4.2 H···O (2.01 Å) hydrogen bonds, for the two new faces together."]}, "run_times": {"this_property": ["The learned potential PET-OMat, first guess at the structure, which DFT may not use (20 atoms): 12 s on 4 vCPUs (AMD EPYC).", "The learned potential PET-OMat, screening and relaxations of candidate slabs, 3 runs (at most 128 atoms): from 2.7 min (1 face) to 19 min (12 faces) on 16 vCPUs (AMD EPYC), summing to 27 min.", "r²SCAN relaxation in a fixed cell, 6 runs (cell with vacuum): from 15 s (40 atoms, 12 k-points, 6 steps) to 67 s (100 atoms, 8 k-points, 8 steps) on 16 vCPUs (AMD EPYC), summing to 3.2 min.", "r²SCAN single point, 6 runs: from 13 s (20 atoms, 60 k-points) to 41 s (40 atoms, 20 k-points, cell with vacuum) on 4 vCPUs (AMD EPYC), summing to 2.3 min.", "r²SCAN single point, 6 runs (cell with vacuum): from 15 s (60 atoms, 6 k-points) to 36 s (100 atoms, 15 k-points) on 16 vCPUs (AMD EPYC), summing to 2.4 min.", "r²SCAN single point with band energies, 3 runs (cell with vacuum): from 55 s (60 atoms, 20 k-points, bands at 28 k-points) to 89 s (100 atoms, 15 k-points, bands at 18 k-points) on 16 vCPUs (AMD EPYC), summing to 3.4 min.", "r²SCAN single point with band energies, 2 runs (20 atoms, bands at 1 k-point): 11 s (54 k-points) and 12 s (24 k-points) on 4 vCPUs (AMD EPYC).", "HSE06 single point with band energies (20 atoms, 24 k-points, bands at 2 k-points): 18 s on 16 vCPUs (AMD EPYC).", "HSE06 single point, 3 runs (cell with vacuum): from 31 s (40 atoms, 9 k-points) to 76 s (60 atoms, 6 k-points) on 16 vCPUs (AMD EPYC), summing to 2.4 min.", "Together these used 10 vCPU-hours.", "These runs were for 3 cuts of its faces together."]}}